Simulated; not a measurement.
{"film": "amorphous In–Zn oxide (In:Zn = 1:3)", "defect": "a proton", "series": "Protons in whole cells of amorphous In–Ga–Zn oxides, from film to film", "method": "Plane-wave PAW DFT in our DFT code, at the one k-point (¼, ¼, ¼) and at the film's own fixed lattice. r²SCAN found the structures, with the middle of a smooth cutoff at 330 eV in the searches and then at 540 eV. HSE06, DD-PBE0 and HISS are single points at those structures, at 510 eV. DD-PBE0 has 1/ε∞ = 0.252 of exact exchange, by the film's calculated ε∞, and HISS is a double range-separated hybrid. An even number of electrons was relaxed without spin, and then tested for a lower magnetic state in r²SCAN, but not in the hybrids. \"HSE06, relaxed\" has each structure converged again in HSE06. The search alone was at the k-point (½, ½, ½). A site is named by the metals about its O in the perfect film. The proton was relaxed from three starts on every O, and from more on the lower ones, with no anneal of the film. The hydride was relaxed in holes throughout the cell, and again about the lowest. A minimum or a hop wasn't kept if its atoms that move over 0.5 Å are 20 or more, and form a chain across the cell, and so join their own images. A glass can relax for good when it's disturbed. So at low or limiting minima the defect was undone and the film relaxed, and any gain of over 0.05 eV was added back there, and at each minimum that is nearer to that film than to the first. That test can miss a gain, so a low site may still owe some of its depth to one. It can also find a gain that a form hadn't taken, which puts that form too high. At −1, H was also searched throughout the cell as a hydroxyl beside two electrons that metals trap, mostly by drawing two metals together as the O between them made way. That search was at (¼, ¼, ¼), and passed over any form whose undoing left the glass itself lower. Each such form has its own correction for images. It had no hops, so how fast it arises is unknown. Hops between those minima were then tried in rounds, the likeliest to carry the flow first, by nudged elastic bands or from guessed saddles, and each saddle was converged and relaxed down both sides. It gets the lesser of their gains, and lies no lower than either. A converged elastic band also joins its own ends, at its top, and a low one that failed to was run longer, with twice the images. A band can step over a narrow saddle or a gain, or pass through a minimum or a hop that spans the cell, and so may join its ends too low. The search paired only minima whose O lie within 3.5 Å in the perfect film, and tried at most two hops between two O. But the film can shift two O together, so a last stage also allowed pairs whose O lie further apart, and any hop that was guessed to be low. It tried those that were likely to lower the way across, in up to six rounds. The long-range barrier is the top of the lowest way that was found from a site to its own periodic image, over the cell's lowest site, without the zero-point energy. The diffusivity D is that of one defect in equilibrium on the whole periodic network, as the mean of three axes. The search aims at the lowest way in any direction, so D is often that of one channel, which repeats from cell to cell. Rates are from harmonic transition-state theory with quantum modes and no thermal expansion, times Skodje and Truhlar's tunnelling factor for a parabolic barrier. A prefactor is one saddle's rate divided by exp(−barrier/kT), so it includes the zero-point energy, which the barrier leaves out. Every method's rate has r²SCAN's prefactor, in which any other mode within 15 cm⁻¹ of zero counts as 15. The modes are the whole cell's, at the search's settings. A site's share of the time includes its vibrations' free energy, and a rate from the lowest site counts only for that site's share. Only the sites and saddles that matter most were converged at 540 eV, and have their own hybrids and modes. The rest keep the search's energies, moved as those moved on average, though a hybrid can reorder them by a few tenths of an eV. A linear fit of ours, of the hybrids' energies to interatomic distances, then picked any further minima of charge +1 that a hybrid might put under the lowest, and up to three of those were converged too. One was passed over if it lay in another relaxed film, or if its own or a neighbour's undoing showed a gain in r²SCAN, or by that fit one of over half its depth in a hybrid. No value is the fit's. It also picked saddles to converge, where their assumed heights made a hybrid's way across seem too low or too high. A step's free energy is never taken as lower than that of either end. Where unconverged minima more than halved D in that way, the weightiest were converged too. A missed hop would make D too low, and a missed deeper site too high. A real film also has rarer and deeper sites than one cell, and other defects that trap, so fewer defects should move more slowly there. A formation energy has the Fermi level at the same method's conduction edge, with the atoms at rest, counts O from ½O₂ and H from ½H₂, and has Kumagai and Oba's correction for a charge's images, as the mean over the cell's converged structures at that charge. The level is the Fermi level at which the lowest forms that were found at the two charges tie, wherever they lie in the cell. It's counted from that edge, so one in the gap is negative. D at the edge is for the Fermi level at the conduction edge, if the proton freely becomes the cell's lowest hydride or, where that was searched, its lowest hydroxyl beside two trapped electrons, which are assumed not to move. It counts H's own three modes in each. A hydride can in fact hop, which may raise it by several decades where the (+1/−1) level is in the gap, while a lower form at −1 would lower it. In, Ga and Zn count as bonded to O within 2.65, 2.35 and 2.5 Å, and to H within 2.45, 2.2 and 2.25. A bond to O is broken or made if it passes that by 0.15 Å on both sides.", "film's_making": "The film is modelled by 7 cubic, periodic and stoichiometric cells of 153 atoms, with no surface and no hydrogen of their own. A learned potential cooled each from a melt, at 30 K/ps from 1,900 to 700 K, at no pressure. Most compositions were cooled more slowly, but those like this one then tend to crystallise. 3 more of this film's cells were dropped for beginning to crystallise. r²SCAN relaxed the cells to zero pressure, though a cube keeps a shear stress of about 1 GPa, and aged them: it put a vacancy (neutral, and +2) or a proton at each O, or a hydride beside each metal atom, relaxed, undid that and relaxed again, and kept any form that was over 0.04 eV lower with no O–O or metal–metal bond. A wider search can still find lower ones. A sputtered or ALD film isn't made so, and its structure may differ.", "known_errors": "In six cells of different compositions, r²SCAN's search went on with more starts at every O and about 70% more hops, but within its limits on which minima it pairs. That moved the barrier by at most 0.04 eV (3%), and D at 300 °C by at most 0.4 of a decade. An anneal by a learned potential, of 32 ps at up to 900 K, then led to a deeper site in two, by 0.12 and 0.18 eV (9 and 15% of the barrier, and about a decade in D), or in all six, by up to 0.5, if changes that span the cell count. In 14 cells the lowest site and the two weightiest saddles were converged again in a cell eight times as large, in r²SCAN at the lower cutoff and with no new search. The heights of 27 saddles moved by 0.12 eV (root mean square; 9% of the mean barrier), and by up to 0.3, while 1 didn't converge. None of those cells was of lowered density. Some of a site's depth in a hybrid may be a gain of the film's that r²SCAN lacks. The remaining tests were of single hops in such films. At the full cutoff and with opposite finite differences, 12 hops' r²SCAN prefactors moved by 0.08 of a decade (root mean square; 20%), but the harmonic approximation itself wasn't tested. At the same structures, 31 r²SCAN barriers differed in VASP by 0.05 eV (root mean square; 6%). Against the RPA at the same structures, 36 barriers of defects with H were on average 12% lower in r²SCAN, and 7 to 8% in HSE06 and DD-PBE0, while HISS's scattered by 12%. For 24 of bare vacancies, the root mean square difference was 5% in HSE06 and DD-PBE0, 10% in r²SCAN and 14% in HISS.", "lab_check": "For H⁺ in crystalline In₂O₃, HSE06's diffusivity at 450 °C was 6 times the measured one, within our bar of 30 times, but its activation energy was 44% (0.21 eV) too high, which misses our bar of 25%. In amorphous InGaZnO₄, HSE06's diffusivity (a geometric mean of eight cells) was off from four measured ones by a factor of 12 (from the logarithms' root mean square), within the bar of 30, being about 12 times too low at 100 °C and 19 times too high at 400. Its activation energy was 54% (0.44 eV) over the slope through those four, which misses the bar of 25%, and the other methods' were 46 to 68% over. The search was widened after the first comparison, in which HSE06 had a factor of 14 and 61%. The four are from one study, by way of a later paper's figure, of films rich in H whose ratio we took to be 1:1:1, and don't lie on one line: deuterium's slope up to 200 °C is 0.89 eV, and H's from 300 °C is 1.29. In crystalline ZnO, where we set no bar as measured slopes disagree, HSE06's diffusivity at 300 °C was about 85 times two measured ones, which traps may lower. Models of films' anneals and transistors' drift that were built on like calculations have missed their tests against measurements.", "cell": {"name": "cell 1", "atoms": "In18 Zn54 O81", "side_Å": 12.35, "film's_density_g/cm³": 6.03, "defects_per_cm³": "5e+20"}, "search": "372 relaxations and 416 tried hops (11 of them in the last stage) gave 451 minima and 315 saddles that were kept. Of those, 7 sites and 11 tops were converged at 540 eV and kept, which in r²SCAN at 300 °C have 77% of the defect's time and 64% of the resistance. The main ones are given.", "lowest_sites": [{"site": "O 93 (InZn3)", "hydrogen": [{"nearest_O_Å": 1.026, "next_O_Å": 1.52, "between_those_O_Å": 2.51, "nearest_O's_metals": "Zn at 1.94 Å (4 O), Zn at 1.98 Å (4 O), Zn at 2.04 Å (4 O)", "Bader_charge_e": 0.63}], "film's_change": {"furthest_move": "Zn by 1.15 Å", "move_over_0.5_Å": "1 Zn, 2 O and 2 In", "bonds_broken": "2 In–O and 1 Zn–O", "bonds_made": "1 In–O and 3 Zn–O"}, "over_the_lowest_eV": {"r²SCAN": 0.0, "HSE06": 0.0, "DD-PBE0": 0.0, "HISS": 0.0, "HSE06, relaxed": 0.0}, "share_of_the_defect's_time_in_r²SCAN": {"100 °C": "34%", "400 °C": "16%"}}, {"site": "O 132 (InZn3)", "hydrogen": [{"nearest_O_Å": 0.986, "next_O_Å": 1.83, "between_those_O_Å": 2.79, "nearest_O's_metals": "Zn at 1.99 Å (4 O), In at 2.29 Å (5 O), Zn at 2.44 Å (5 O)", "Bader_charge_e": 0.6}], "film's_change": {"furthest_move": "Zn by 1.10 Å", "move_over_0.5_Å": "2 Zn", "bonds_broken": "2 Zn–O", "bonds_made": "2 Zn–O"}, "over_the_lowest_eV": {"r²SCAN": 0.01, "HSE06": 0.06, "DD-PBE0": 0.05, "HISS": 0.04, "HSE06, relaxed": 0.06}, "share_of_the_defect's_time_in_r²SCAN": {"100 °C": "10%", "400 °C": "6%"}}], "lowest_way_across_in_r²SCAN": {"steps": 28, "sites": "O 93 (InZn3), O 90 (Zn4), O 124 (Zn4), O 115 (InZn3), O 132 (InZn3), O 142 (InZn3), O 109 (InZn3), O 83 (Zn4), O 72 (Zn3), O 150 (InZn3), O 137 (InZn3), O 93 (InZn3)"}, "limiting_steps": [{"step": "the proton turns on its O", "top": "a saddle", "sites": ["InZn3"], "H_moves_Å": 2.6, "film's_change": {"furthest_move": "O by 0.62 Å", "move_over_0.5_Å": "1 O"}, "hydrogen": [{"nearest_O_Å": 0.965, "next_O_Å": 2.07, "between_those_O_Å": 2.99, "nearest_O's_metals": "Zn at 1.92 Å (4 O), Zn at 1.94 Å (4 O)", "Bader_charge_e": 0.57}], "atoms_within_3.5_Å_of_the_moving_H_xyz": "H 0.00 0.00 0.00; O 0.55 0.79 -0.06; O -0.66 -1.87 0.59; Zn -0.86 -0.49 1.85; Zn 1.86 0.20 -1.36; O 0.41 -0.42 -2.61; O -2.10 0.90 1.44; Zn 1.38 2.24 0.90; Zn -2.10 -1.66 -0.81; In 1.40 -2.44 0.54; Zn -1.08 0.99 -2.54; O -2.55 0.06 -1.46; O 2.18 -1.17 1.94; Zn -2.66 1.68 -0.31; O 2.70 -1.49 -0.93", "imaginary_wavenumber_cm⁻¹": 214, "over_the_lowest_site_eV": {"r²SCAN": 1.17, "HSE06": 1.22, "DD-PBE0": 1.22, "HISS": 1.25, "HSE06, relaxed": 1.23}, "prefactor_from_r²SCAN's_lowest_site_THz": {"100 °C": 180.0, "200 °C": 190.0, "300 °C": 200.0, "400 °C": 220.0}, "share_of_the_network's_resistance_in_r²SCAN": {"100 °C": "30%", "400 °C": "8%"}, "sets_the_barrier_in": ["r²SCAN", "HSE06", "DD-PBE0", "HISS"]}, {"step": "the proton moves to another O", "top": "a saddle", "sites": ["InZn2", "InZn3"], "H_moves_Å": 1.33, "film's_change": {"furthest_move": "O by 0.57 Å", "move_over_0.5_Å": "1 O and 1 Zn", "bonds_made": "1 Zn–O"}, "hydrogen": [{"nearest_O_Å": 1.214, "next_O_Å": 1.25, "between_those_O_Å": 2.45, "nearest_O's_metals": "Zn at 1.98 Å (4 O), Zn at 2.16 Å (5 O), In at 2.16 Å (5 O)", "Bader_charge_e": 0.6}], "atoms_within_3.5_Å_of_the_moving_H_xyz": "H 0.00 0.00 0.00; O 1.13 0.08 -0.44; O -1.21 0.14 0.30; Zn -0.26 1.59 -1.12; Zn -1.11 -1.64 1.06; Zn 2.73 0.36 0.68; Zn -1.58 1.93 1.49; O 0.34 -1.94 2.42; O -1.76 1.21 -2.29; O -0.95 3.03 -0.01; In 2.11 0.23 -2.37; O -0.88 -3.09 -0.22; In -3.08 0.01 -1.17; O 1.29 2.16 -2.15; Zn 0.52 -0.19 3.32; Zn 0.98 -3.07 -0.96; O 2.20 0.34 2.53; O -1.00 0.99 3.15", "imaginary_wavenumber_cm⁻¹": 1064, "over_the_lowest_site_eV": {"r²SCAN": 1.17, "HSE06": 1.23, "DD-PBE0": 1.23, "HISS": 1.26, "HSE06, relaxed": 1.23}, "prefactor_from_r²SCAN's_lowest_site_THz": {"100 °C": 590.0, "200 °C": 230.0, "300 °C": 140.0, "400 °C": 98.0}, "share_of_the_network's_resistance_in_r²SCAN": {"100 °C": "14%", "400 °C": "26%"}}, {"step": "the proton moves to another O", "top": "a saddle", "sites": ["InZn3", "In2Zn"], "H_moves_Å": 1.65, "film's_change": {"furthest_move": "Zn by 1.09 Å", "move_over_0.5_Å": "3 Zn and 1 O", "bonds_broken": "1 In–O and 2 Zn–O", "bonds_made": "2 Zn–O"}, "hydrogen": [{"nearest_O_Å": 1.128, "next_O_Å": 1.35, "between_those_O_Å": 2.44, "nearest_O's_metals": "Zn at 2.09 Å (4 O), Zn at 2.10 Å (4 O), Zn at 2.10 Å (4 O), In at 2.23 Å (6 O)", "Bader_charge_e": 0.59}], "atoms_within_3.5_Å_of_the_moving_H_xyz": "H 0.00 0.00 0.00; O -0.81 -0.78 0.10; O 1.01 0.72 -0.52; Zn -1.90 0.89 -0.55; In 0.11 -1.06 -1.92; Zn -0.10 -1.62 1.89; O 1.34 -0.30 2.08; O -1.35 1.91 1.05; In 2.47 -0.80 0.25; In 0.67 1.75 1.96; O -1.41 0.36 -2.40; Zn 0.69 2.67 -0.89; O 1.68 -2.31 -1.22; Zn -2.43 -2.11 0.00", "imaginary_wavenumber_cm⁻¹": 528, "over_the_lowest_site_eV": {"r²SCAN": 1.21, "HSE06": 1.21, "DD-PBE0": 1.22, "HISS": 1.24, "HSE06, relaxed": 1.22}, "prefactor_from_r²SCAN's_lowest_site_THz": {"100 °C": 120.0, "200 °C": 68.0, "300 °C": 48.0, "400 °C": 38.0}, "share_of_the_network's_resistance_in_r²SCAN": {"100 °C": "19%", "400 °C": "16%"}}, {"step": "the proton moves to another O", "top": "a saddle", "sites": ["InZn3", "InZn3"], "H_moves_Å": 3.09, "film's_change": {"furthest_move": "Zn by 0.81 Å", "move_over_0.5_Å": "1 Zn", "bonds_broken": "1 Zn–O", "bonds_made": "1 Zn–O"}, "hydrogen": [{"nearest_O_Å": 1.162, "next_O_Å": 1.28, "between_those_O_Å": 2.41, "nearest_O's_metals": "Zn at 1.95 Å (4 O), Zn at 2.19 Å (5 O), In at 2.26 Å (5 O)", "Bader_charge_e": 0.58}], "atoms_within_3.5_Å_of_the_moving_H_xyz": "H 0.00 0.00 0.00; O -0.22 -0.45 1.05; O -0.16 0.48 -1.17; Zn 1.86 0.83 0.49; In -1.94 -0.84 -0.36; O 0.68 2.23 0.92; Zn 0.39 -0.78 -2.48; Zn -0.23 1.30 2.36; Zn 0.13 2.58 -0.94; Zn 0.48 -2.14 1.73; O -0.95 -2.23 -1.62; O 2.92 -0.70 0.46; O 2.77 1.47 -1.20", "imaginary_wavenumber_cm⁻¹": 766, "over_the_lowest_site_eV": {"r²SCAN": 1.15, "HSE06": 1.22, "DD-PBE0": 1.23, "HISS": 1.29, "HSE06, relaxed": 1.23}, "prefactor_from_r²SCAN's_lowest_site_THz": {"100 °C": 310.0, "200 °C": 190.0, "300 °C": 140.0, "400 °C": 110.0}, "share_of_the_network's_resistance_in_r²SCAN": {"100 °C": "2%", "400 °C": "2%"}, "sets_the_barrier_in": ["HSE06, relaxed"]}], "long-range_barrier_eV": {"r²SCAN": 1.17, "HSE06": 1.22, "DD-PBE0": 1.22, "HISS": 1.25, "HSE06, relaxed": 1.23}, "its_range_across_methods": {"eV": 0.08, "percent_of_their_mean": 7}, "that_barrier_plus_the_lowest_site's_formation_energy_eV": {"r²SCAN": -0.16, "HSE06": 0.02, "DD-PBE0": 0.33, "HISS": 0.39, "HSE06, relaxed": 0.05}, "level_(+1/−1)_between_the_lowest_forms,_with_H⁻_alone_at_−1,_from_the_conduction_edge_eV": {"r²SCAN": 1.27, "HSE06": 1.14, "DD-PBE0": 0.82, "HISS": 0.77, "HSE06, relaxed": 1.11}, "that_level_with_the_lower_of_H⁻_and_a_hydroxyl_beside_two_trapped_electrons_eV": {"r²SCAN": 0.73, "HSE06": 0.56, "DD-PBE0": 0.26, "HISS": 0.27, "HSE06, relaxed": 0.53}, "methods_agree_on_that_one's_sign": true, "note_on_it": "In r²SCAN, HSE06 and relaxed HSE06 it rests on a shallow trap, whose electrons the band may take in a larger cell.", "diffusivity": {"100 °C": {"log10_of_D_in_cm²/s": {"r²SCAN": -16.1, "HSE06": -16.5, "DD-PBE0": -16.5, "HISS": -16.9, "HSE06, relaxed": -16.5}, "range_in_decades": 0.8, "log10_of_D_at_the_edge": "the same", "proton's_over_deuteron's_in_r²SCAN": 1.9}, "200 °C": {"log10_of_D_in_cm²/s": {"r²SCAN": -13.0, "HSE06": -13.3, "DD-PBE0": -13.3, "HISS": -13.6, "HSE06, relaxed": -13.3}, "range_in_decades": 0.6, "log10_of_D_at_the_edge": "the same", "proton's_over_deuteron's_in_r²SCAN": 1.8}, "300 °C": {"log10_of_D_in_cm²/s": {"r²SCAN": -11.1, "HSE06": -11.2, "DD-PBE0": -11.2, "HISS": -11.5, "HSE06, relaxed": -11.2}, "range_in_decades": 0.4, "log10_of_D_at_the_edge": "the same", "proton's_over_deuteron's_in_r²SCAN": 1.6}, "400 °C": {"log10_of_D_in_cm²/s": {"r²SCAN": -9.7, "HSE06": -9.8, "DD-PBE0": -9.8, "HISS": -10.0, "HSE06, relaxed": -9.8}, "range_in_decades": 0.3, "log10_of_D_at_the_edge": "the same", "proton's_over_deuteron's_in_r²SCAN": 1.5}}, "Arrhenius_fit_of_D": {"activation_energy_eV": {"r²SCAN": 1.07, "HSE06": 1.11, "DD-PBE0": 1.12, "HISS": 1.15, "HSE06, relaxed": 1.12}, "log10_of_D0_in_cm²/s": {"r²SCAN": -1.6, "HSE06": -1.4, "DD-PBE0": -1.4, "HISS": -1.4, "HSE06, relaxed": -1.4}}, "notes": ["The defect was undone at 84 minima of charge +1, and gains of up to 0.25 eV were added back at 57 of all 451."], "run_times": ["rough r²SCAN relaxations of a search, in our DFT code, 9 runs (153 atoms): 19 to 87 s each on 8 vCPUs (AMD EPYC).", "rough r²SCAN searches for saddles, from guesses or nudged elastic bands, with their descents, in our DFT code, 135 runs (154 atoms): 28 to 135 s each on one H200.", "rough r²SCAN relaxations of a search, in our DFT code, 81 runs (153 atoms): 7 to 22 s each on one H200.", "rough r²SCAN nudged elastic bands with twice the images, and their saddles and descents, in our DFT code (154 atoms): 115 s on one H200.", "rough r²SCAN searches for saddles, from guesses or nudged elastic bands, with their descents, in our DFT code, 11 runs (154 atoms): 58 to 879 s each on 8 vCPUs (AMD EPYC, Intel Xeon).", "r²SCAN relaxation and single point, in our DFT code, 7 runs (154 atoms): 12 to 24 s each on one H200.", "single points in HSE06, DD-PBE0, HISS, with the search for lower states, in our DFT code, 17 runs (154 atoms): 34 to 63 s each on one H200.", "HSE06 relaxation and single point, in our DFT code, 7 runs (154 atoms): 18 to 30 s each on one H200.", "the whole cell's rough r²SCAN force constants, by finite differences, in our DFT code, 17 runs (154 atoms): 101 to 167 s each on one H200.", "r²SCAN saddle search and single point, in our DFT code, 10 runs (154 atoms): 13 to 25 s each on one H200.", "HSE06 saddle search and single point, in our DFT code, 10 runs (154 atoms): 25 to 35 s each on one H200.", "the molecule H₂ in each method, in our DFT code (2 atoms): 55 s on one H200.", "r²SCAN saddle search and single point, in our DFT code (154 atoms): 721 s on 8 vCPUs (Intel Xeon).", "single points in HSE06, DD-PBE0, HISS, with the search for lower states, in our DFT code (154 atoms): 45 s on one H100.", "HSE06 saddle search and single point, in our DFT code (154 atoms): 29 s on one H100.", "the whole cell's rough r²SCAN force constants, by finite differences, in our DFT code (154 atoms): 120 s on one H100."]}